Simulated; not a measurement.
{"formula": "Ni2GaSe3", "space_group": "Cc", "property": "Bader charges", "method": {"name": "r²SCAN, with Bader's analysis of the density", "program": "our DFT code", "known_error": "In our tests on over 100 crystals, our DFT code's and VASP's mean charges of an element differed by 0.01 e in the median, and by about 0.3 e at most, in perchlorates, where our DFT code's match a calculation with all the electrons."}, "notes": ["A Bader charge is not an oxidation state: in a salt it's usually smaller, and in an alloy it also counts how the atoms share the space.", "Our own script averages the atoms' charges, and gives any maximum of the density on a bond between two like atoms of a non-metal or metalloid to those atoms.", "Electrons between the atoms, as in an electride, count as an atom's unless the density has a maximum there.", "The remaining notes are on the crystal's structure and ground state.", "r²SCAN can give a metal moments that are too large, or that the real one lacks, and can choose the wrong order."], "caution": "The crystal's structure or ground state is in some doubt; see the notes after the results.", "values": {"mean_charges_e": {"Ni": 0.52, "Ga": 1.03, "Se": -0.69}, "mean_basin_volumes_Å3": {"Ni": 14.4, "Ga": 14.8, "Se": 27.1}}, "structure": {"cell": {"a": 6.793, "b": 11.658, "c": 6.746, "beta": 110.59}, "sites": [["Ni", "4a", 0.0227, 0.084, 0.039], ["Ni", "4a", 0, 0.2399, 0.5], ["Ga", "4a", 0.0285, 0.4141, 0.0211], ["Se", "4a", 0.3953, 0.0892, 0.1315], ["Se", "4a", 0.3744, 0.2507, 0.6271], ["Se", "4a", 0.4069, 0.418, 0.165]], "relaxed_in": "r²SCAN", "starting_structure": "a calculated one from the Open Quantum Materials Database"}, "ground_state": {"method": "r²SCAN", "program": "our DFT code", "energy_above_hull_meV_per_atom": 86, "magnetic_order": "antiferromagnetic"}, "notes_on_the_results": {"notes": ["The remaining notes are on the crystal's structure and ground state.", "The ground state's bands, in r²SCAN, touch or overlap only slightly, and that functional can close a real gap."]}, "run_times": {"this_property": ["Our DFT code, r²SCAN single point with Bader charges (12 atoms, 360 k-points, spin-polarised): 4.9 min on 16 vCPUs (AMD EPYC)."]}}